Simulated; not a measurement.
{"what": "Modifying a surface, as before an etch: added HF, on fluorinated wurtzite ZnO(0001), with 5.6 bridging F per nm²", "coverage": "2 HF molecules in the cell, which is 1.8 per nm², or 1/6 for each (1×1) cell of the unreconstructed face", "series": "The coverage changes, through 1, 2, 4, 6 and 8 in the cell.", "method": "Plane-wave PAW DFT in our DFT code, with a smooth cutoff centred on 570 eV, a Γ-centred 2×2 mesh, a dipole correction, and Gaussian smearing of 0.02 eV, extrapolated to zero. Slabs and gases were relaxed in r²SCAN+rVV10. RPBE, rev-vdW-DF2 and HSE06 are single points on the r²SCAN+rVV10 structures and lattice, and of those only rev-vdW-DF2 has dispersion. The cell keeps the untreated lattice, so a modified layer can be strained. Energies have no zero-point, thermal or spin–orbit terms, and none is a barrier. Each slab's energy had a search for lower electronic states, spin-polarised ones included (a lighter one in HSE06). Each gas is the lowest of a few shapes, in each functional's own lowest spin, which needn't be the measured ground state.", "starting_surface": "Zn₄₈F₆H₆O₄₈, over 108.1 Å². The slab was cut from the bulk crystal, with 4 bilayers, of which the lowest 2 are held. It has one F for every two top Zn, at places that were sought with the learned potential PET-MAD and ranked in r²SCAN+rVV10. Its back has H on half of the O, which fills its bands. The slab is undoped, so the field of the crystal's spontaneous polarisation isn't screened by carriers.", "search": "Basin hopping with short anneals, on the learned potentials PET-MAD-XS and PET-MAD-S (1.6), which have no spin, tried 4,903 structures, with the added atoms on the surface, in its bonds and beneath it. From the lowest, 200 more were tried on another learned potential. The lowest structures at a lower coverage (repeated at other sites) were also tried here, first on a learned potential. The surface's own atoms could move, but none was added or lost. A structure didn't count if a molecule had come off (but for a hydride that hydrogen bonds hold), if two like added atoms had bonded, if one lay among the held atoms, or if it stood over 6 Å above the starting top. DFT calculated 19 of them and relaxed 13, with PET-MAD-S choosing the optimiser's steps. The lowest in this cell needn't be the real surface's form, nor one that it can reach.", "known_errors": "This surface's values haven't been checked against measurements. On elemental metals, r²SCAN+rVV10 overbound 14 measured adatoms by a mean 12% of their bonds (0.41 eV), and RPBE erred by 5%. Against nine measured enthalpies of reactions among main-group gases, the bare electronic energies were off by a mean 2% (0.16 eV) in r²SCAN+rVV10, 8% in RPBE, 5% in rev-vdW-DF2 and 2% in HSE06. Against four of tungsten's fluorides, which also lack spin–orbit coupling, r²SCAN+rVV10 overbound by a mean 7% (0.9 eV). Removal energies haven't been checked against measurements, and aren't etch rates. They can jump by several eV between coverages, with how well the hole heals. Of about 1,600 whose remaining atoms another calculation also reached, a fifth were over 10% lower with the rest in its lowest known form. RPBE's removal energies can be far below the others'. In one test each on Si, TiN and HfO₂, relaxing the slabs in RPBE at its own volume raised them by 1, 5 and 19% (up to 0.65 eV), which closed under a fifth of that difference. A second search, twice as hard and from another seed, ended over 0.05 eV a cell above or below the first in 3 of 78 plain overlayers, and in 33 of 76 rebuilt layers. Those 33 differed by a median 3% of the mean reaction energy (0.04 eV), and four by over 10%. On the same structures and one k-point, VASP differed from our DFT code by a mean 0.7% in both 173 reaction energies (0.01 eV) and 100 removal energies (0.03 eV). Lower structures can still have been missed. A rebuilt layer's shift of levels depends on the structure that its search ended in, which all the methods share. In 76 such layers a second search moved it by a mean 22% (0.24 eV) in r²SCAN+rVV10, and by up to 2 eV, with a change of sign. It moved 78 plain overlayers' shifts by a mean 4%, and seven of those by 0.05 to 0.5 eV.", "lowest_structure_in_r²SCAN+rVV10": "Back bonds broken in the cell: 6 (2 of them to the starting surface's bridging OH, NHₓ or F). Added atoms that lie beneath a neighbour, other than H on N, O or a halogen: 2. Still whole: 0 of the 2 HF. New bonds among the surface's own atoms: 2 Zn–O and 2 Zn–F.", "reaction_energies_eV (negative is downhill)": [{"reaction": "HF(g) → HF(surface, split or whole)", "mean_from_the_starting_surface": {"r²SCAN+rVV10": -1.69, "RPBE": -1.1, "rev-vdW-DF2": -1.4, "HSE06": -1.41}, "methods_on_its_sign": "they agree", "mean_from_1_to_2_in_the_cell": {"r²SCAN+rVV10": -1.56, "RPBE": -1.01, "rev-vdW-DF2": -1.3, "HSE06": -1.29}}], "taking_off_an_atom": {"about": "The energy to take one atom of the surface into the gas, alone or with ligands from within 5 Å. PET-MAD-S ranked up to 12 unlike atoms that have enough within that reach, mostly with only their own and the nearest others, and DFT relaxed what the easiest of those left behind. That had no further search, so each value is an upper bound on its reaction's energy in this cell. A lone atom was taken from a modified site. Bonds and moves are net changes, since a like atom can drop into the hole. Only these products were tried.", "from_this_surface": [{"leaves_as": "ZnF₂(g)", "its_unpaired_electrons_in_r²SCAN+rVV10": 0, "energy_eV": {"r²SCAN+rVV10": 4.24, "RPBE": 2.37, "rev-vdW-DF2": 3.47, "HSE06": 3.37}, "methods_on_the_sign": "they agree", "bonds_cut": {"Zn–O": 2, "Zn–F": 6}, "its_ligands": "It had 2 of its 2 ligands already.", "atoms_tried": 12, "largest_move_of_the_rest_Å": 0.56}, {"leaves_as": "H₂O(g)", "its_unpaired_electrons_in_r²SCAN+rVV10": 0, "energy_eV": {"r²SCAN+rVV10": 2.21, "RPBE": 1.49, "rev-vdW-DF2": 1.93, "HSE06": 1.91}, "methods_on_the_sign": "they agree", "bonds_cut": {"Zn–O": 3, "O–H": 1}, "its_ligands": "It had 1 of its 2 ligands, and took 1 from other atoms.", "atoms_tried": 3, "largest_move_of_the_rest_Å": 0.42, "with_the_rest_in_its_lowest_known_form": {"about": "Another calculation reached a lower structure of the remaining atoms, as the surface with O replaced by 2 F (1 in the cell). Getting there from this one may take several hops, which weren't calculated.", "energy_eV": {"r²SCAN+rVV10": 1.42, "RPBE": 0.83, "rev-vdW-DF2": 1.22, "HSE06": 1.12}}}]}, "the_modified_layer": {"about": "All in r²SCAN+rVV10, as means over each group. For the surface's own atoms, two numbers are the values before and after the modification. Bonds are judged by distance. A back bond joins two of the starting surface's atoms, other than H and terminal groups, and counts as broken once it's 25% longer or another atom has gone into it. ICOHP (more negative for a stronger covalent bond, and not a bond energy) and the bond order ICOBI come from our DFT code's own, still provisional projection, and compare only between bonds of the same elements. Bader's charges are left out where their basins are in doubt. Löwdin's depend on the projection, and show only trends.", "added_atoms": [{"atoms": "1 F, bonded to 3 Zn, with at least one of those over 0.6 Å above it", "height_over_those_Å": -0.08, "Bader_charge_e": -0.8, "Löwdin_charge_e": -0.74, "F–Zn": {"length_Å": 2.099, "range_Å": [1.96, 2.26], "ICOHP_eV": -1.03, "ICOBI": 0.1}}, {"atoms": "1 F, bonded to 4 Zn, with at least one of those over 0.6 Å above it", "height_over_those_Å": -0.38, "Bader_charge_e": -0.8, "Löwdin_charge_e": -0.74, "F–Zn": {"length_Å": 2.205, "range_Å": [1.95, 2.36], "ICOHP_eV": -0.85, "ICOBI": 0.09}}, {"atoms": "2 H, bonded to 1 O", "height_over_those_Å": 0.96, "Bader_charge_e": 0.58, "Löwdin_charge_e": 0.42, "H–O": {"length_Å": 0.962, "ICOHP_eV": -9.33, "ICOBI": 0.8}}], "lowest_and_highest_added_atom_over_the_starting_top_Å": [-2.03, 1.0], "mean_distance_to_the_nearest_like_added_atom_Å": {"H": 3.35, "F": 3.17}, "the_surface's_atoms": [{"atoms": "2 lifted O, bonded to 1 H of the added atoms", "rise_Å": 1.69, "Bader_charge_e": [-1.26, -1.23], "change_of_Löwdin_charge_e": 0.24, "back_bonds_an_atom": {"before": 4.0, "kept": 2.0, "broken": 2.0, "new": {"Zn": 1.0}}, "kept_back_bonds": {"to": "Zn", "length_Å": [1.993, 2.057], "ICOHP_eV": [-2.05, -1.72], "ICOBI": [0.281, 0.217]}}, {"atoms": "5 Zn, bonded to 1 F of the added atoms", "rise_Å": 0.09, "Bader_charge_e": [1.32, 1.37], "change_of_Löwdin_charge_e": 0.02, "back_bonds_an_atom": {"before": 4.2, "kept": 3.8, "broken": 0.4, "new": {"O": 0.2}}, "kept_back_bonds": {"to": "F, O", "length_Å": [2.004, 2.026], "ICOHP_eV": [-1.82, -1.74], "ICOBI": [0.232, 0.217]}}, {"atoms": "1 Zn, bonded to 2 F of the added atoms", "rise_Å": 0.33, "Bader_charge_e": [1.37, 1.45], "change_of_Löwdin_charge_e": 0.03, "back_bonds_an_atom": {"before": 5.0, "kept": 4.0, "broken": 1.0}, "kept_back_bonds": {"to": "F, O", "length_Å": [2.096, 2.033], "ICOHP_eV": [-1.38, -1.56], "ICOBI": [0.178, 0.19]}}], "broken_back_bonds_in_the_cell": 6}, "levels_eV": {"about": "The edges are the highest filled and lowest empty levels on the mesh, from the vacuum over the top face. The whole slab's are often states of its untreated back, so the upper half's take only levels with a third or more of their weight above about the starting slab's middle, and can jump by 1 eV or more as a level crosses that share. They are a thin slab's, which may be surface states, and aren't the bulk's ionisation energy or electron affinity.", "edges": {"r²SCAN+rVV10": {"before": {"whole_slab": [-6.83, -5.19], "upper_half": [-6.83, -5.19]}, "after": {"whole_slab": [-6.31, -4.68], "upper_half": [-6.31, -4.68]}}, "HSE06": {"before": {"whole_slab": [-7.66, -4.72], "upper_half": [-7.66, -4.72]}, "after": {"whole_slab": [-7.18, -4.26], "upper_half": [-7.18, -4.26]}}}, "rise_of_the_vacuum_level_over_the_held_atoms'_potential": {"r²SCAN+rVV10": -0.46, "RPBE": -0.46, "rev-vdW-DF2": -0.49, "HSE06": -0.41}}, "other_structures": {"others_that_r²SCAN+rVV10_relaxed_to_within_0.01_to_0.2_eV_a_cell": 3, "some_with_other_sites_or_bonds (which needn't be the next lowest)": [{"r²SCAN+rVV10_energy_above_this_one_eV_a_cell": 0.05, "added_atoms": "2 F bonded to 4 Zn, with at least one of those over 0.6 Å above it; 2 H bonded to 1 O. Broken bonds of the surface's own: 6. New ones: 4."}, {"r²SCAN+rVV10_energy_above_this_one_eV_a_cell": 1.79, "added_atoms": "2 H bonded to 1 F; 1 F bonded to 1 H; 1 F bonded to 1 H and 1 Zn. Broken bonds of the surface's own: 0."}]}, "structure": {"about": "Relaxed in r²SCAN+rVV10, in Cartesian Å, and without its 54 deepest atoms.", "cell": [[11.174, 0.0, 0.0], [-5.587, 9.677, 0.0], [0.0, 0.0, 30.0]], "added": ["H 2.66 4.73 13.63", "H 2.50 1.38 13.58", "F 1.66 3.14 10.67", "F -3.98 9.65 10.60"], "others": ["F 5.40 6.19 12.77", "F 5.60 3.04 12.74", "F -0.14 6.70 12.71", "F -0.18 3.26 12.70", "F 5.43 9.53 12.68", "O 2.61 4.68 12.67", "O 2.51 1.52 12.63", "F -3.03 8.20 12.63", "Zn 0.66 1.58 11.87", "Zn 6.29 7.78 11.82", "Zn 0.78 5.01 11.80", "Zn 3.68 3.12 11.77", "Zn 3.46 0.02 11.54", "Zn 6.32 4.73 11.50", "Zn 3.66 6.16 11.49", "Zn -1.92 6.62 11.47", "Zn 6.37 1.71 11.36", "Zn 0.76 8.00 11.31", "Zn 3.78 9.55 11.30", "Zn -1.75 3.29 11.27", "O 7.38 0.00 11.03", "O 7.38 6.32 10.89", "O 7.52 3.22 10.86", "O 4.52 7.86 10.79", "O 1.81 6.47 10.79", "O 4.52 1.53 10.79", "O -0.98 4.99 10.79", "O 10.17 1.56 10.75", "O -1.08 8.24 10.71", "O 4.54 4.59 10.68", "Zn 7.38 6.39 8.95", "Zn 1.80 9.65 8.94", "Zn 7.42 3.21 8.88", "Zn 1.82 6.42 8.87", "Zn 4.55 1.58 8.85", "Zn 4.56 7.96 8.85", "Zn -1.01 4.87 8.83", "Zn 10.15 1.58 8.80", "Zn 4.56 4.76 8.78", "Zn -1.04 8.07 8.77", "Zn 1.79 3.20 8.72", "Zn -3.82 9.61 8.65", "O 6.46 1.58 8.26", "O 0.87 8.06 8.23", "O 6.43 7.97 8.21", "O 6.46 4.79 8.21", "O 0.86 4.82 8.20", "O 0.84 1.58 8.19", "O 3.63 9.61 8.19", "O 9.26 3.22 8.16", "O -1.97 6.45 8.15", "O 3.64 6.38 8.13", "O -1.97 9.68 8.12", "O 3.63 3.15 8.12"]}, "run_times": ["r²SCAN+rVV10 relaxation of the starting surface in our DFT code, with other functionals' single points (108 atoms): 796 s on 16 vCPUs (AMD EPYC).", "r²SCAN+rVV10 relaxations of a gas in our DFT code, with other functionals' single points, 3 runs (2 to 3 atoms): 800 to 1,851 s each on 8 vCPUs (AMD EPYC, Intel Xeon).", "relaxations with the treatment undone, on the learned potential PET-MAD-S (1.6): 38 s on 16 vCPUs (Intel Xeon).", "HSE06 single points in our DFT code, from r²SCAN+rVV10's states (108 atoms): 33 s on one H200.", "basin hopping on the learned potentials PET-MAD-XS and PET-MAD-S (1.6), 2 runs (112 atoms): 1,038 to 1,542 s each on 16 vCPUs (AMD EPYC, Intel Xeon).", "random changes to structures, with no calculation: 7 s on 4 vCPUs (AMD EPYC).", "relaxations with a learned potential, and not DFT, 2 runs (112 atoms): 1 to 23 s each on one shared H100.", "r²SCAN+rVV10 relaxations of a coverage's candidates in our DFT code, with other functionals' single points (112 atoms): 2,395 s on 16 vCPUs (Intel Xeon).", "r²SCAN+rVV10 relaxations of the surfaces that products leave behind, in our DFT code, with other functionals' single points (109 atoms): 1,226 s on 16 vCPUs (AMD EPYC).", "HSE06 single points in our DFT code, from r²SCAN+rVV10's states (109 atoms): 2,817 s on 32 vCPUs (Intel Xeon)."]}